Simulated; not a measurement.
{"formula": "BaPd8P4", "space_group": "I4/m", "property": "electric field gradients and quadrupole couplings", "method": {"name": "r²SCAN", "program": "dft", "known_error": "In our tests on 74 crystals, 83 quadrupole couplings of various elements lay typically 10% from the measured ones, and within 25% four times in five, though small ones can be far off."}, "notes": ["The gradients are for atoms at rest. Vzz is the tensor's principal value of largest size. A coupling is the size of eQVzz/h, for the isotope's tabulated quadrupole moment Q (Stone, IAEA, INDC(NDS)-0833, 2021). A site's number counts its element's sites in the structure's order."], "caution": "Some of these results are doubtful; see the notes after them.", "structure": {"cell": {"a": 10.512, "c": 4.078}, "sites": [["Ba", "2a", 0, 0, 0], ["Pd", "8h", 0.0184, 0.3588, 0], ["Pd", "8h", 0.2511, 0.6587, 0], ["P", "8h", 0.2304, 0.4354, 0]], "relaxed_in": "r²SCAN", "starting_structure": "a guess, made by putting other elements into another crystal's structure, and relaxing or resizing it with learned potentials"}, "values": {"sites": {"Ba": {"Vzz_1e21_V_per_m2": 8.16, "asymmetry": 0.0, "Vzz_axis": "along c", "isotope": "137Ba", "quadrupole_coupling_size_MHz": 46.6, "highest_NQR_line_MHz": 23.3}, "Pd1": {"Vzz_1e21_V_per_m2": null}, "Pd2": {"Vzz_1e21_V_per_m2": null}, "P": {"Vzz_1e21_V_per_m2": -2.75, "asymmetry": 0.33}}}, "ground_state": {"method": "r²SCAN", "program": "dft", "energy_above_hull_meV_per_atom": 0, "magnetic_order": "none"}, "notes_on_the_results": {"notes": ["In 10²¹ V/m², Vzz comes out as +3.02 (asymmetry 0.91) at Pd1 and +4.07 (asymmetry 0.54) at Pd2. That isn't given as a value, since it's what is left of large parts that cancel, on which our codes have disagreed.", "At P, a coarser mesh of k-points may change the gradient by up to a quarter, or by 0.04 × 10²¹ V/m² where it is small.", "Where the asymmetry is near 1, Vzz's sign and axis say little."]}, "run_times": {"this_property": ["r²SCAN single point with electric field gradients, 2 runs (13 atoms): 9 s (375 k-points) and 11 s (1,029 k-points) on 16 vCPUs (AMD EPYC)."]}}